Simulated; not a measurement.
{"material": "amorphous Ti₃₉Al₃₀W₂₅Ta₆", "family": "amorphous metals", "design": {"base": "Ti", "second": "Ta", "second_percent": 6, "third": "W", "third_percent": 25, "fourth": "Al", "fourth_percent": 30}, "nominal_atomic_percent": {"Al": 30.0, "Ta": 6.0, "Ti": 39.0, "W": 25.0}, "method": "The learned potential PET-MAD-S 1.6 cooled 6 melts of about 100 atoms (starting temperature 2500 to 2800 K) at 27 to 250 K/ps, with its pressure corrected to DFT's, to 45% of their starting temperature, and then to 300 K in a few ps. r²SCAN then relaxed each glass's atoms and volume at 0 K. So fast a quench leaves more disorder than a real glass has, and the composition may really crystallise or unmix. VASP then calculated the cells in r²SCAN at one k-point, without spin. A cell counts as relaxed if no force is over 0.15 eV/Å. For the moduli, our DFT code relaxed the atoms of each cell further, to a tolerance of 0.01 eV/Å, in r²SCAN at one k-point, at VASP's volume and with spin treated as in VASP. In the cells that gave moduli, no atom moved by more than 0.04 Å. Our DFT code then relaxed the atoms again under each of six strains, at ±1%. A cell gives no moduli if an atom then moves by over 0.15 Å. The cells that stay elastic may be stiffer than the others. A standard error from two or three cells can be far too small. One k-point is coarse for a metal, so a finer mesh could move the moduli either way. The moduli are Voigt's averages, an upper bound. Neighbours are counted within the mean of their solid-angle shells, and their means are over the atoms. The mean bond length is over all those pairs. The check against measurements used each kind of bond's median instead, and not this mean. The formation energy is from the elements' crystals and molecules, whose runs had their own cutoff and k-meshes, with no correction.", "check_against_measurements": {"summary": "Against measurements on amorphous metals, this method's mean error, and its root-mean-square error in a change, were: density 3% high and 9% (31 cases); Young's modulus 9% low and 17% (58 cases, and 2 with no value). Over amorphous materials of all sorts, they were 1% high and 2% for 50 bond lengths, and 1% high and 13% for 53 coordination numbers. No formation energy or thermal conductivity was compared. Magnetisations were compared almost only for alloys rich in Fe, Co and Ni. The spins start parallel, so a dilute alloy can keep a moment here and really be no ferromagnet, as Co₄₅Y₅₅ did, with 0.12 T. Moduli for which DFT relaxed the atoms under strain, as here, weren't compared with measurements. In those that were, a learned potential proposed how the atoms shift, which relaxes them less fully, and so gives stiffer values. So this record's method is probably further below measured moduli, on average, than that comparison shows.", "properties": {"density": {"bar": "missed, with an error in a change of 9%, against a bar of 5.5% and 80% for predicting no change", "least_change_taken_as_resolved": "10%"}, "Young's modulus": {"bar": "unchecked", "least_change_taken_as_resolved": "22%"}}}, "density_g_per_cm3": {"mean": 8.41, "standard_error": 0.007, "cells": 6}, "youngs_modulus_gpa": {"mean": 123.181, "standard_error": 10.914, "cells": 3}, "mean_coordination": {"mean": 12.33, "standard_error": 0.054, "cells": 6}, "mean_bond_length_angstrom": {"mean": 2.894, "standard_error": 0.002, "cells": 6}, "formation_energy_ev_per_atom": {"mean": -0.031, "standard_error": 0.002, "cells": 6}, "reuss_lower_bound_on_youngs_modulus_gpa": 111.37, "neighbours": {"Al": {"Al": {"number": 2.822, "median_distance_angstrom": 2.762}, "Ta": {"number": 0.756, "median_distance_angstrom": 2.841}, "Ti": {"number": 5.233, "median_distance_angstrom": 2.827}, "W": {"number": 2.867, "median_distance_angstrom": 2.762}}, "Ta": {"Al": {"number": 3.778, "median_distance_angstrom": 2.841}, "Ta": {"number": 0.778, "median_distance_angstrom": 3.011}, "Ti": {"number": 5.056, "median_distance_angstrom": 2.968}, "W": {"number": 3.5, "median_distance_angstrom": 2.879}}, "Ti": {"Al": {"number": 4.026, "median_distance_angstrom": 2.827}, "Ta": {"number": 0.778, "median_distance_angstrom": 2.968}, "Ti": {"number": 4.419, "median_distance_angstrom": 2.98}, "W": {"number": 3.474, "median_distance_angstrom": 2.873}}, "W": {"Al": {"number": 3.44, "median_distance_angstrom": 2.762}, "Ta": {"number": 0.84, "median_distance_angstrom": 2.879}, "Ti": {"number": 5.42, "median_distance_angstrom": 2.873}, "W": {"number": 2.653, "median_distance_angstrom": 2.824}}}, "notes_on_the_results": {"remarks": ["1 of the 6 melts showed Bragg peaks at first, and ended amorphous only when cooled again, faster.", "Cell 4 gave no elastic constants. An atom moved by over 0.15 Å under a strain of 1%, which doesn't count as elastic.", "Cell 5 gave no elastic constants. An atom moved by over 0.15 Å under a strain of 1%, which doesn't count as elastic.", "Cell 6 gave no elastic constants. An atom moved by over 0.15 Å under a strain of 1%, which doesn't count as elastic."]}, "run_times": ["melt and quench on the learned potential PET-MAD-S 1.6, 6 runs (100 atoms): 3,470 to 8,912 s each on 4 vCPUs (Intel Xeon).", "tight r²SCAN relaxation in our DFT code, 6 runs (100 atoms): 35 to 86 s each on 16 vCPUs (AMD EPYC, Intel Xeon).", "r²SCAN relaxations in our DFT code at a strain of each sign, 25 runs (100 atoms): 44 to 237 s each on 16 vCPUs (AMD EPYC, Intel Xeon)."]}